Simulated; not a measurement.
{"formula": "Nb2Mn3Co", "space_group": "P6_3/mmc", "property": "altermagnetism and spin splitting", "method": {"name": "r²SCAN", "program": "dft", "known_error": "Its classing of a given order agreed with a second analysis for all 137 antiferromagnets in our tests, so it is as sure as the calculated order and structure."}, "notes": ["The remaining notes are on the crystal's structure and ground state.", "r²SCAN puts the magnetic metals Cr, Fe and Co too low in energy beside many of their compounds, so one that has been made can seem unstable, most of all where that element is among its competing phases.", "r²SCAN can give a metal moments that are too large, or that the real one lacks, and can choose the wrong order."], "caution": "The crystal's structure or ground state is in some doubt; see the notes after the results.", "structure": {"cell": {"a": 4.965, "c": 7.871}, "sites": [["Nb", "4f", "1/3", "2/3", 0.0659], ["Mn", "6h", 0.8306, 0.6612, 0.25], ["Co", "2a", 0, 0, 0]], "relaxed_in": "r²SCAN", "starting_structure": "a calculated one from the Alexandria database"}, "values": {"is_altermagnet": false, "largest_spin_moment_within_a_sphere_μB": 2.76, "best_other_order_less_best_altermagnet_meV_per_magnetic_atom": -72}, "ground_state": {"method": "r²SCAN", "program": "dft", "energy_above_hull_meV_per_atom": 40, "magnetic_order": "antiferromagnetic"}, "notes_on_the_results": {"notes": ["In the calculated order, spins are opposed in 2/3 of the Mn–Mn pairs at 2.44 Å and in none of the Co–Mn pairs at 2.45 Å. The real crystal's pattern can be another.", "It isn't an altermagnet, since a translation takes one spin's atoms to the other's, which makes the two spins' bands the same at every k-point. Of the orders that were searched, the best altermagnet lies 72 meV per Mn or Co atom higher. That compares the best order of each sort on the structure and k-points of the search's rougher runs, and so leaves out what each gains by relaxing.", "The remaining notes are on the crystal's structure and ground state.", "In its magnetic order, a distortion strains the crystal by up to 1.3% and shifts atoms by up to 0.05 Å, which is averaged out in the structure that is given."]}}